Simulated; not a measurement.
{"formula": "Ti4C3N", "space_group": "Pm-3m", "property": "dilute substitutional solute", "of": {"solute": "Zr", "on_the_site_of": "Ti"}, "method": {"name": "r²SCAN supercell, relaxed in a fixed cell and corrected for its strain", "program": "dft", "known_error": "In pure non-magnetic metals, plain r²SCAN missed 22 measured heats of solution by 0.13 eV on average and up to 0.5, 32 changes of volume by 0.6 Å³ and up to 3.8, with transition metals' the worst, and 18 bindings with a vacancy by 0.07 eV and up to 0.2, and all three heats at saturation were 0.3 to 0.7 eV too high; no compound was checked."}, "notes": ["One atom of Zr took the place of one of Ti in a supercell of 72 atoms that repeats every 9.6 Å, and the atoms were relaxed in the fixed cell. Each of two unlike sites was calculated.", "No site between the atoms was calculated. Each relaxation kept its starting symmetry, so a lower form with less would have been missed. Zero-point motion and the entropy of vibrations are left out.", "An element's sites are numbered in the order in which the structure lists them."], "caution": "Some of these results are doubtful; see the notes after them.", "values": {"replaces": "Ti", "site": ["Ti", "3c", 0, 0.5, 0.5], "heat_of_solution_from_its_element_eV": -1.48, "chemical_potential_of_the_replaced_atom_for_that_heat_from_its_element_eV": -2.0, "heat_of_solution_at_saturation_eV": 0.58, "change_of_volume_Å3_per_solute_atom": 6.2, "strongest_binding_with_a_neighbouring_vacancy_that_is_not_rare_at_that_chemical_potential_eV": 0.07, "that_vacancy_is_of": "C"}, "structure": {"cell": {"a": 4.301}, "sites": [["Ti", "1a", 0, 0, 0], ["Ti", "3c", 0, 0.5, 0.5], ["C", "3d", 0.5, 0, 0], ["N", "1b", 0.5, 0.5, 0.5]], "relaxed_in": "r²SCAN", "starting_structure": "an ordered model of a disordered alloy, made by putting other elements into a structure from the Materials Project or the Crystallography Open Database and relaxing it with the learned potential PET-OMat"}, "ground_state": {"method": "r²SCAN", "program": "dft", "energy_above_hull_meV_per_atom": 0, "magnetic_order": "none"}, "notes_on_the_results": {"notes": ["Its heat of solution on Ti2 is −1.48 eV, counted from ω-Zr (space group P6/mmm, lower in r²SCAN than its usual form), so dissolving it gives off heat. That is for the growth of the host that favours the solute most, with a chemical potential, counted from the element at 0 K, of −2.00 eV for Ti, in equilibrium with elemental C and solid Ti₃C₂N from Alexandria. It would be −1.11 eV on Ti1. At saturation the heat on Ti2 is 0.58 eV, with chemical potentials, counted from the elements at 0 K, of −2.04 eV for Zr and −1.98 eV for Ti, in equilibrium with solid Zr₄C₃N from our own calculations. That heat depends on how stable solid Zr₄C₃N really is, for which only a predicted structure was used. The higher that is, the less dissolves there. The other elements' sites weren't calculated, and may be cheaper.", "Relaxing moves the nearest atoms: 4 C by 0.07 Å outwards on average; 2 N by 0.06 Å outwards on average. By the cell's stress and the host's bulk modulus, each atom of Zr would swell the crystal by 6.2 Å³, or 63% of a mean atom's volume. For the fixed cell's strain, 0.03 eV has been taken off its energy there. For so large a misfit, larger cells changed the heats by up to 0.2 eV in our tests. The Zr has next to no moment.", "Its binding energy with a vacancy of C at 2.15 Å is 0.07 eV, so they attract. There the Zr, which is on Ti2, moves 0.01 Å away from the empty site. With other neighbours it is 0.09 eV for Ti2 at 3.04 Å, 0.06 eV for Ti1 at 3.04 Å and −0.04 eV for N at 2.15 Å. Each is counted from the solute and the vacancy in cells of their own, with every cell corrected for its strain. A lone vacancy takes 0.77 eV on C, 0.97 eV on N, 4.93 eV on Ti2 and 6.27 eV on Ti1, in the growth for which the heat of solution is given. A kind that takes over 0.3 eV more than the cheapest is rare, and its binding doesn't count."]}, "run_times": {"this_property": ["Choice of a supercell: 3 s on 16 vCPUs (AMD EPYC).", "r²SCAN single point, 27 runs: from 13 s (8 atoms, 1,944 k-points) to 6.8 min (71 atoms, 6×6×6 k-mesh) on 16 vCPUs, summing to 60 min.", "r²SCAN relaxation in a fixed cell, 20 runs (3×3×3 k-mesh): from 20 s (72 atoms, 4 steps) to 1.8 min (71 atoms, 6 steps) on 16 vCPUs (AMD EPYC), summing to 18 min.", "Together these used 21 vCPU-hours.", "Its runs, timed or not, include those on the perfect crystal, but not any shared ones behind its elements' energies and its competing phases."]}}